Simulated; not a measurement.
{"formula": "KHF2", "space_group": "I4/mcm", "property": "relaxed structure and ground state", "method": {"name": "PBE+D3", "program": "dft", "in_general": "The crystal is relaxed with density functional theory in a plane-wave PAW code, using PBE+D3, with spin. That is PBE, a GGA functional, with the D3(BJ) correction for dispersion forces. DFT starts from a learned potential's guess (PET-MAD or PET-OMat) where that lies near the starting structure, and from the starting structure too where the guess goes far. A few collinear magnetic orders are tried wherever a moment survives, and the relaxation keeps the starting symmetry unless such an order lowers it. All this is at 0 K, for perfectly ordered crystals, without zero-point energy, spin–orbit coupling or a Hubbard U."}, "values": {"volume_Å3_per_atom": 13.73, "density_g_per_cm3": 2.36, "formation_energy_eV_per_atom": -2.344, "band_gap_eV": 7.08, "least_direct_gap_eV": 7.14, "magnetic_order": "none"}, "structure": {"cell": {"a": 5.679, "c": 6.814}, "sites": [["K", "4a", 0, 0, 0.25], ["H", "4d", 0, 0.5, 0], ["F", "8h", 0.1428, 0.6428, 0]], "relaxed_in": "PBE+D3", "starting_structure": "a measured one from the Crystallography Open Database", "before_relaxation": {"space_group": "I4/mcm", "cell": {"a": 5.67, "c": 6.81}, "sites": [["K", "4a", 0, 0, 0.25], ["H", "4d", 0, 0.5, 0], ["F", "8h", 0.1408, 0.6408, 0]]}}, "measured": ["Measured at an unlisted temperature: a = 5.670 Å and c = 6.810 Å (Peterson and Levy, The Journal of Chemical Physics, 1952; COD 1009029). The relaxed volume is 0.4% larger. In the measured cell, the relaxed fractional coordinates put every atom within 0.02 Å of its measured place."], "notes_on_the_results": {"notes": ["Relaxed KHF₂: space group I4/mcm, 8 atoms in the primitive cell, 13.73 Å³ per atom, 2.36 g/cm³", "Neighbours: K has 8 F at 2.77 Å [KF₈ square antiprism]. H has 2 F at 1.15 Å (180° apart). F has 1 H at 1.15 Å and 4 K at 2.77 Å. The shortest K–K distance is 3.41 Å.", "Formation energy: −2.344 eV per atom, from bcc K (space group Im-3m), H₂ molecules and F₂ molecules.", "Magnetism: no moments survive from a start with parallel spins.", "Band gap (PBE+D3): 7.08 eV, indirect, from the zone-boundary point k = (0, 0, 1) to Γ. The least direct gap is 7.14 eV, at Γ. Here k is in the reciprocal axes of the conventional cell."]}, "run_times": {"this_calculation": ["PBE+D3 single point, 2 runs (8 atoms): 1 s (7×7×7 k-mesh) and 2 s (5×5×5 k-mesh, spin-polarised) on 4 vCPUs (AMD EPYC).", "PBE+D3 relaxation (8 atoms, 5×5×5 k-mesh, 4 steps): 6 s on 4 vCPUs (AMD EPYC).", "PBE+D3 single point with band energies, 2 runs (8 atoms, 5×5×5 k-mesh): 1 s (bands at 6 k-points) and 3 s (bands at 60 k-points) on 4 vCPUs (AMD EPYC).", "s-dftd3, D3 dispersion energies at several volumes (8 atoms): 1 s on 4 vCPUs (AMD EPYC).", "Together these used 56 vCPU-seconds."]}}